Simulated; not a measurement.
{"formula": "SrInI3", "space_group": "Cmcm", "property": "band gap", "method": {"name": "HSE06, without phonons or spin–orbit coupling, but for the values that name the coupling", "program": "dft", "known_error": "In our tests on 31 oxides and halides of Zn, Cd, Ga, In, Ge, Sn or Sb, HSE06's gap was nearly always narrower than the measured one, by 0.55 eV on average."}, "notes": ["The change that spin–orbit coupling makes to the gap is from HSE06 made self-consistent with it.", "Coordinates of k are in the reciprocal axes of the conventional cell."], "structure": {"cell": {"a": 4.707, "b": 15.04, "c": 11.833}, "sites": [["Sr", "4a", 0, 0, 0], ["In", "4c", 0, 0.2509, 0.25], ["I", "4c", 0, 0.9131, 0.25], ["I", "8f", 0, 0.3568, 0.5599]], "relaxed_in": "r²SCAN+rVV10", "starting_structure": "a calculated one from the Alexandria database"}, "values": {"band_gap_eV": 3.49, "gap_type": "indirect", "valence_top_at": "Γ", "conduction_bottom_at": "zone-boundary point k = (0, 1, 0)", "least_direct_gap_eV": 3.71, "least_direct_gap_at": "zone-boundary point k = (0, 1, 0)", "band_gap_with_spin_orbit_eV": 3.37, "least_direct_gap_with_spin_orbit_eV": 3.57}, "ground_state": {"method": "r²SCAN+rVV10", "program": "dft", "energy_above_hull_meV_per_atom": 24, "band_gap_eV": 3.08, "band_gap_with_spin_orbit_eV": 2.98, "magnetic_order": "none"}, "run_times": {"this_property": ["HSE06 single point with band energies (10 atoms, 12 k-points, bands at 3 k-points): 29 s on 16 vCPUs (Intel Xeon).", "HSE06 single point (10 atoms, 12 k-points): 12 s on 16 vCPUs (Intel Xeon).", "HSE06+SOC single point (10 atoms, 12 k-points): 74 s on 16 vCPUs (Intel Xeon 6975P-C).", "Together these used 31 vCPU-minutes."]}}